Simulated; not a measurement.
{"formula": "Ti5Si3B", "space_group": "P6_3/mcm", "property": "orbital make-up of the electronic states", "method": {"name": "r²SCAN, with Löwdin's projections of the states", "program": "our DFT code", "known_error": "In our tests on 61 crystals, our DFT code and VASP agreed within 0.05 eV on a centre and 1 point on a share nine times in ten, but another choice of orbitals often changes a share by 10 to 60% of itself, and typically moves a centre by 0.1 eV, or by 0.3 for an early metal's d and 0.7 for a metal's p."}, "notes": ["Our DFT code projects the states on free atoms' orbitals, made orthogonal by Löwdin's method, and our own script averages over energy, so counts and shares are approximate.", "A shell's centre is the mean energy of the middle 80% of its filled states, over all its element's atoms, and its marks are the means around their 10% and 90% points. Its count includes its share of the bonds, so a formally empty shell has one too.", "Energies are from the Fermi level, and states are counted down to −17 eV. A shell may have gaps between its marks, so its centre is a mean and needn't be a level. Weight in a distant band can pull a mark far out, and the centre too.", "Densities of states are of both spins, and are converged to about 5%, except beside narrow peaks and in dips. Those at the Fermi level are averaged over about 0.1 eV, so beside a steep edge they take in its tail.", "The rest of the states lies in shells that aren't named, such as most elements' outer s, or in no orbital, as between the atoms. Most metals' empty p shells aren't projected on, so their neighbours' counts and shares take in part of that weight."], "structure": {"cell": {"a": 7.519, "c": 5.126}, "sites": [["Ti", "4d", "1/3", "2/3", 0], ["Ti", "6g", 0.2449, 0, 0.25], ["Si", "6g", 0.6012, 0, 0.25], ["B", "2b", 0, 0, 0]], "relaxed_in": "r²SCAN", "starting_structure": "a calculated one from the Open Quantum Materials Database"}, "values": {"filled_shells": {"Ti 3d": {"electrons_per_atom": 3.0, "centre_eV": -1.73, "lower_mark_eV": -5.2, "upper_mark_eV": -0.2}, "Si 3p": {"electrons_per_atom": 3.1, "centre_eV": -2.89, "lower_mark_eV": -5.6, "upper_mark_eV": -1.2}, "B 2p": {"electrons_per_atom": 2.5, "centre_eV": -2.65, "lower_mark_eV": -6.0, "upper_mark_eV": -0.9}}, "states_at_the_fermi_level_per_eV_per_atom": 0.7, "mean_states_per_eV_per_atom_in_ranges_from_the_fermi_level": {"−1.5 to 0 eV": 0.71, "−0.3 to 0 eV": 0.84, "0 to 0.3 eV": 0.52, "0 to 1.5 eV": 0.47}, "shares_at_the_fermi_level_percent": {"Ti 3d": 83, "Si 3p": 7, "B 2p": 4, "the rest": 6}, "states_at_the_fermi_level_per_eV_per_atom_of_its_element": {"Ti 3d": 1.05, "Si 3p": 0.14, "B 2p": 0.24}}, "ground_state": {"method": "r²SCAN", "program": "our DFT code", "energy_above_hull_meV_per_atom": 33, "magnetic_order": "none"}, "notes_on_the_results": {"notes": ["Within 1.5 eV of the Fermi level the density of states, per eV and atom and averaged over about 0.1 eV, is highest (0.94) at −0.95 eV. It stays above half of that from −1.13 to +0.23 eV. Within 1.5 eV of the Fermi level it is lowest (0.31) at +0.45 eV."]}, "run_times": {"this_property": ["Our DFT code, r²SCAN single point with density of states (18 atoms, 252 k-points, 1,300-point k-mesh for the density of states): 19 s on 16 vCPUs (AMD EPYC)."]}}